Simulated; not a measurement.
{"formula": "Tl2UGeS4", "space_group": "P2/m", "property": "refractive index and optical absorption", "method": {"name": "r²SCAN+rVV10 by independent particles, moved to HSE06's gap, without excitons, local fields, phonons or spin–orbit coupling", "program": "dft", "known_error": "We have no test on magnets, and in our tests on 54 other crystals with direct gaps over 1.2 eV, it missed the refractive index measured below the gap by 3% on average."}, "notes": ["Spin–orbit coupling, which is left out, splits a partly filled f shell, and may change the gap and this spectrum markedly.", "The onsets share the error of HSE06's gap. We have no test on such magnets, and in our tests on four magnetic dioxides of actinides HSE06 missed the measured gap by 0.3 eV on average.", "The remaining notes are on the crystal's structure and ground state.", "A partly filled 5f shell has several states in r²SCAN, and a calculation can end in one that is up to 0.1 eV per atom above the lowest, with another gap and another ranking of the magnetic orders.", "The ground state's moments on uranium are the spins alone, without the orbital moments that spin–orbit coupling brings. The real moments on uranium, and their order, may be quite different, or they may vanish.", "r²SCAN puts the filled 5f levels of uranium too high and the empty ones too low, so the real gap may be much wider than r²SCAN's.", "r²SCAN+rVV10 can choose the wrong magnetic order, or give one to a crystal that really has none."], "caution": "Some of these results are doubtful; see the notes after them.", "values": {"refractive_index_at_long_wavelengths": 2.91, "electronic_permittivity": 8.45, "refractive_index_at_589_nm": 3.26, "refractive_index_at_589_nm_by_polarisation": {"nearly perpendicular to the ab plane": 3.13, "at 7° from a": 3.21, "along b": 3.43}, "birefringence_at_long_wavelengths": 0.11, "birefringence_at_589_nm": 0.304, "abbe_number": null, "onset_of_direct_absorption_at_1_per_μm_eV": 2.26, "onset_above_band_gap_eV": 0.78, "onset_of_direct_absorption_at_10_per_μm_eV": 2.62, "direct_absorption_at_589_nm_per_μm": 0.28, "efficiency_of_an_ideal_solar_cell_0.5_μm_thick_by_direct_absorption_percent": 11.7}, "structure": {"cell": {"a": 6.888, "b": 4.029, "c": 7.647, "beta": 107.22}, "sites": [["Tl", "1a", 0, 0, 0], ["Tl", "1e", 0.5, 0.5, 0], ["U", "1f", 0, 0.5, 0.5], ["Ge", "1g", 0.5, 0, 0.5], ["S", "2m", 0.2327, 0, 0.6979], ["S", "2n", 0.2617, 0.5, 0.3053]], "relaxed_in": "r²SCAN+rVV10", "starting_structure": "a calculated one from the Alexandria database"}, "ground_state": {"method": "r²SCAN+rVV10", "program": "dft", "energy_above_hull_meV_per_atom": 58, "magnetic_order": "antiferromagnetic", "kind_of_order_is_decided_in_this_method": false}, "notes_on_the_results": {"notes": ["Every transition is moved up by 1.21 eV, which makes the least direct gap 1.81 eV, as in HSE06. The band gap in HSE06 is 1.48 eV, and without phonons nothing is absorbed between the two.", "The transition across r²SCAN+rVV10's least direct gap is forbidden or nearly so: its Kane energy 2|p|²/m is under 0.01 eV. The first transition at that point whose mean Kane energy is 1 eV or more lies 0.89 eV higher.", "Direct absorption that is under 1 per μm, but can still matter in a thick piece, begins at the least direct gap of 1.81 eV.", "Some polarisation reaches 1 per μm at 2.15 eV, and at 2.57 eV all of them do, a spread of 0.42 eV. The first polarisation lies along b and the last at 32° from c, 90° apart.", "Up to 9 eV, the mean ε₂, smoothed by 0.1 eV, has peaks of 3.6 at 2.7 eV and 16 at 4.8 eV.", "Light of 589 nm lies above the direct gap, so the index there is the real part of a complex one, which we haven't tested and which can change fast with the wavelength. The mean index rises by 0.4013 from 656 to 486 nm, for an Abbe number of 5.6, which doesn't count, since the crystal absorbs at or near those wavelengths.", "Sunlight (AM1.5G) offers 29.6 mA/cm² above the band gap of 1.48 eV, of which a film 500 nm thick on a mirror, with no reflection at its front, absorbs 11.0 by direct transitions. With only the radiative loss of a perfect absorber with that gap, a film's efficiency would be 11.7%. With so indirect a gap a real film also absorbs with a phonon's help, as silicon does, and could be far more efficient. That is as uncertain as the absorption near the edge.", "The shift exceeds the gap that it corrects, so the strength of the absorption near the edge is uncertain. Where that absorption is strong, the index is uncertain too, even at long wavelengths. In a magnet one shift for all transitions is crude, and those within an ion's own shell, which colour many such crystals, are missing. With Tl and uranium, spin–orbit coupling could lower the edge by anything from almost nothing to about 1.2 eV, and no value from this spectrum is corrected for that. If p, d or f levels of Tl and uranium form a band edge, spin–orbit coupling mixes them, which can brighten a weak or forbidden transition, though not one that parity forbids, and can shrink the spread between polarisations. r²SCAN+rVV10 misplaces the f levels of uranium, so the transitions from or to them are unreliable.", "The remaining notes are on the crystal's structure and ground state.", "The magnetic order is undecided, since the lowest states are too close to rank with confidence.", "The gap depends on the order: in r²SCAN+rVV10 and on the same k-points, another state, with a net moment of 2.0 μB per formula unit, has a gap that is 0.06 eV narrower."]}, "run_times": {"this_property": ["HSE06 single point with band energies, 2 runs (16 atoms, 18 k-points, bands at 6 k-points, spin-polarised): 9.2 to 29 min each on 16 vCPUs (Intel Xeon).", "PBEsol+U single point, 3 runs (16 atoms, 8 k-points, spin-polarised): 18 s to 3.5 min each on 4 vCPUs (Intel Xeon), summing to 5.0 min.", "PBEsol+U search for the lowest filling of the orbitals (16 atoms, 8 k-points, spin-polarised, light settings): 5.4 min on 4 vCPUs (Intel Xeon).", "r²SCAN+rVV10 single point with independent-particle optics, 2 runs (16 atoms, 100 k-points, spin-polarised): 40 s (1 k-point for the optics, 49 empty bands) and 27 min (98 empty bands, k·p interpolation between the k-points) on 16 vCPUs.", "Together these used 18 vCPU-hours."]}}